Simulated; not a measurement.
{"material": "amorphous SiO₂/largely crystalline HfO₂ with an oxide layer of 50% Sn and 50% Ti, at 10.9×10¹⁴ cations/cm²", "family": "thinner and thicker dipole layers between amorphous silica and largely crystalline hafnia", "design": {"dopant": "Ti", "codopant": "Sn", "share": 50, "cations": 12}, "added_cations_1e14_per_cm2": {"Sn": 5.44, "Ti": 5.44}, "method": "Learned potentials made this structure. NEP89 quenched the two films, and PET-MAD relaxed them, and then, with every mass set to 25 u, melted the middle of the stack at 5000 K, held it at 3200 K for 4.5 ps, cooled it to 1400 K in 9 ps and then to 100 K, and relaxed it. r²SCAN at 500 eV (PAW, Γ point, dipole correction) then relaxed it for up to 12 steps, towards 0.12 eV/Å. Atoms tagged 0 stayed where the potentials put them, and those tagged 2 moved as one body. The undoped stacks' and crystalline oxides' values were calculated beforehand in the DFT code, with the same PAW files. A threshold shift is the vacuum step of a blank, which is the same stack with a layer of HfO₂, less this stack's. The blank's layer has as many cations as this one. What HSE06 adds to the blank is taken from a blank with eight. No cell was tested for whether bonds still join the silica to the hafnia.", "check_against_measurements": "At this dose the method failed its check. With La, Al and Y, mean shifts from the blank were 0.37 V off, where predicting no shift gives 0.29, though the three came out in the measured order. From the stack with no layer, which wasn't the check's zero, they were 0.20 V off. The measured values were interpolated or scaled from other doses, and the other elements and quantities are unchecked at this one. No measured shift was compared for Sn. Measured with Ti alone, in other stacks: about +0.25 V for 1 nm of its oxide (Maeng et al., Applied Physics Letters 96, 082905, 2010).", "limits": "There is no silicon channel, gate metal or fixed charge, and the layer was put at the interface by hand. The potentials have no explicit long-range electrostatics. PET-MAD's energies favour large dipoles more than r²SCAN's do, so it probably exaggerates differences between layers. The slab's free faces can set its gap. The melt's height is fixed by an assumed volume for each oxide, which the added thickness mostly repeats.", "note": "This is one small glass. Its step scatters from glass to glass by 0.6 to 1.2 V, depending on the layer, so only the mean of many is a prediction. A state's shares are as the DFT code divides it among the atoms, and another division would give other shares.", "zero_of_the_shifts": "The blank only adds HfO₂ to HfO₂, which should shift nothing, yet its vacuum step lies 0.41 ± 0.05 V from that of the stack with no layer, for an unknown cause. So the zero of these shifts is unsure by about that much, and those from the blank were mostly more negative than the measured ones. This layer's mean shift is negative from the blank and positive from the stack with no layer, so the calculation doesn't show which way it moves a threshold.", "threshold_shift_of_all_cells_V": {"mean": -0.137, "standard_error": 0.065, "cells": 120, "mean_from_the_stack_with_no_layer": 0.294}, "r2SCAN": {"vacuum_step_hafnia_less_silica_eV": -1.883, "slab_gap_eV": 3.379, "highest_filled_state_shares": {"Si": 0.0, "O": 0.95, "Hf": 0.03, "Ti": 0.0, "Sn": 0.01}, "lowest_empty_state_shares": {"Si": 0.01, "O": 0.47, "Hf": 0.04, "Ti": 0.23, "Sn": 0.26}, "threshold_shift_V": 0.121, "largest_force_left_eV_per_angstrom": 0.103, "dopants": {"Sn": {"effective_coordination_number": 4.76, "oxygen_bond_angstrom": 2.018, "share_of_its_oxygens_on_Si": 0.15, "share_of_its_oxygens_on_Hf": 0.42}, "Ti": {"effective_coordination_number": 3.97, "oxygen_bond_angstrom": 1.835, "share_of_its_oxygens_on_Si": 0.18, "share_of_its_oxygens_on_Hf": 0.27}}, "Si_O_Si_bridges": 44, "oxygens_on_one_Si": 8, "O_O_bonds": 0}, "structure_from_the_learned_potentials": {"cell_angstrom": [10.5, 10.5, 30.0], "elements": "Si O O Si O O O O O O O O O O Si O O O O Si O Si O Si O O O Si O O Si O Si Si O O O O O Si O O Si Si Si Si Si O O O O O O Si Si O O O Si Si Si Si O O O O O O Si Si O O O O Hf O O Hf Hf O O Hf O O O O O Hf Hf O O Hf Hf O O Hf O O O O O Hf O O O Hf Hf Hf O O Hf O O O Hf O O O O O O O O Hf O Hf Hf Hf Hf O O O O O O O O Hf Hf Hf Hf O O O O O O O Ti O Ti Ti O Sn Sn Ti O O O O Sn Ti O O O Ti Sn O O O O O O Sn Sn O O O O O", "tags": "100111110011010010000000101011011001100100010100000110010011110011111001221221222221111112221121211121212221121212221122112211212111221212221111111111111111111111111111111111111111", "positions_angstrom": [[5.254, 5.42, 9.71], [6.033, 1.217, 6.118], [3.886, 8.082, 8.434], [2.738, 5.046, 11.492], [1.226, 1.092, 11.642], [9.611, 7.398, 10.137], [9.683, 1.414, 9.931], [6.284, 4.31, 10.267], [4.447, 2.524, 7.844], [1.002, 2.716, 5.081], [2.099, 3.566, 11.581], [7.188, 1.871, 10.212], [8.086, 0.843, 7.803], [1.566, 7.599, 9.546], [3.244, 1.565, 8.374], [6.092, 9.52, 7.65], [1.412, 6.022, 11.468], [9.304, 9.105, 7.852], [6.905, 5.936, 5.846], [1.547, 9.244, 5.685], [5.449, 5.414, 8.097], [9.769, 4.477, 8.313], [0.288, 3.91, 7.213], [2.596, 6.413, 5.808], [4.841, 0.883, 14.884], [10.462, 9.365, 5.405], [8.152, 9.795, 9.933], [6.982, 0.121, 6.82], [6.659, 5.293, 13.554], [3.703, 5.138, 10.163], [2.14, 1.703, 5.696], [9.954, 8.82, 14.744], [3.203, 8.057, 13.38], [4.805, 9.402, 8.621], [7.857, 9.764, 5.752], [8.68, 3.608, 9.126], [1.763, 7.632, 13.908], [8.753, 5.523, 7.623], [1.642, 5.239, 5.21], [2.512, 2.03, 11.479], [5.622, 3.816, 5.945], [9.032, 7.354, 5.789], [8.516, 5.862, 6.059], [5.12, 8.154, 11.187], [4.952, 2.414, 6.294], [10.463, 0.43, 10.95], [9.152, 8.893, 6.217], [4.192, 6.049, 5.788], [2.104, 0.169, 5.144], [2.278, 7.878, 5.103], [9.487, 4.816, 5.198], [3.051, 1.815, 9.96], [0.283, 9.667, 10.0], [5.515, 5.344, 6.461], [2.284, 7.912, 8.185], [5.17, 9.432, 10.187], [2.138, 6.531, 7.363], [2.01, 1.713, 7.332], [8.213, 0.876, 9.439], [9.446, 8.89, 9.465], [0.538, 6.54, 10.189], [7.657, 3.454, 10.396], [3.814, 0.082, 8.212], [1.738, 9.137, 7.288], [0.244, 5.192, 9.378], [9.54, 10.399, 12.148], [5.652, 6.847, 10.396], [3.388, 1.606, 12.798], [3.369, 0.7, 14.165], [0.465, 4.179, 5.623], [3.65, 2.209, 5.346], [3.674, 9.64, 13.659], [7.358, 10.121, 24.853], [2.11, 3.11, 24.87], [7.757, 8.372, 20.777], [2.11, 10.114, 24.858], [4.553, 6.607, 24.919], [2.386, 8.11, 20.85], [5.982, 3.11, 23.379], [9.797, 3.114, 24.916], [7.357, 3.117, 24.846], [0.737, 10.115, 23.386], [9.799, 6.617, 24.91], [4.762, 4.881, 15.637], [10.378, 7.308, 16.936], [8.929, 10.09, 21.141], [3.479, 3.236, 21.15], [4.864, 2.886, 19.615], [7.491, 4.832, 20.728], [2.109, 6.617, 24.869], [4.553, 3.105, 24.914], [0.739, 3.116, 23.395], [2.223, 4.789, 20.648], [1.268, 1.603, 19.122], [10.122, 4.865, 23.101], [5.199, 10.222, 19.376], [2.146, 8.362, 22.906], [1.288, 10.143, 21.162], [6.358, 10.063, 21.196], [6.557, 8.218, 15.288], [7.394, 8.364, 22.901], [10.325, 6.811, 19.154], [10.12, 8.366, 23.095], [8.79, 6.462, 20.505], [2.149, 4.867, 22.913], [8.652, 8.365, 24.483], [3.402, 1.357, 24.492], [7.751, 1.338, 20.813], [3.522, 6.373, 20.73], [7.396, 4.872, 22.897], [2.297, 1.56, 20.878], [4.552, 10.107, 24.917], [9.206, 1.27, 19.308], [9.799, 10.115, 24.909], [8.649, 1.365, 24.48], [7.392, 1.366, 22.895], [3.202, 4.068, 18.926], [6.326, 6.694, 21.216], [10.121, 1.368, 23.096], [4.866, 1.358, 23.095], [6.451, 8.46, 19.178], [8.76, 3.191, 20.939], [4.871, 4.861, 23.104], [3.401, 8.357, 24.492], [6.232, 3.068, 21.247], [5.045, 6.815, 19.36], [8.649, 4.865, 24.484], [10.404, 10.144, 19.594], [5.983, 10.111, 23.384], [0.888, 3.16, 21.177], [6.436, 1.412, 19.29], [4.064, 0.865, 20.577], [2.146, 1.37, 22.907], [4.869, 8.359, 23.101], [8.966, 2.466, 14.154], [7.359, 6.616, 24.863], [10.32, 2.766, 17.239], [0.74, 6.616, 23.392], [5.988, 6.611, 23.389], [3.404, 4.858, 24.497], [10.089, 3.144, 19.347], [0.672, 10.192, 17.572], [3.962, 8.659, 19.767], [7.215, 10.454, 13.989], [1.168, 8.278, 19.315], [2.116, 0.665, 15.152], [2.741, 2.904, 16.4], [5.468, 3.303, 17.516], [6.771, 8.463, 17.066], [8.076, 4.183, 15.821], [8.883, 2.376, 16.051], [9.99, 9.134, 16.512], [6.676, 6.616, 17.594], [3.212, 4.75, 16.977], [5.417, 1.409, 16.713], [5.865, 9.316, 14.054], [5.873, 4.842, 19.429], [5.57, 9.878, 17.274], [8.427, 3.85, 11.751], [0.987, 6.573, 21.204], [6.907, 4.684, 17.364], [4.967, 5.613, 14.037], [4.103, 1.234, 18.201], [0.675, 4.94, 19.175], [6.079, 8.549, 12.427], [0.575, 6.662, 15.066], [9.159, 0.134, 13.982], [8.284, 9.373, 16.979], [9.889, 5.651, 14.144], [9.876, 0.715, 15.71], [4.415, 7.383, 14.236], [8.398, 4.37, 18.735], [3.601, 7.901, 11.791], [1.473, 1.493, 16.942], [8.417, 4.382, 13.674], [3.886, 6.418, 17.856], [1.73, 5.613, 15.861], [3.676, 5.198, 12.805], [7.383, 1.626, 16.56], [9.19, 8.553, 19.215]]}, "structure_after_r2SCAN": {"cell_angstrom": [10.5, 10.5, 30.0], "elements": "Si O O Si O O O O O O O O O O Si O O O O Si O Si O Si O O O Si O O Si O Si Si O O O O O Si O O Si Si Si Si Si O O O O O O Si Si O O O Si Si Si Si O O O O O O Si Si O O O O Hf O O Hf Hf O O Hf O O O O O Hf Hf O O Hf Hf O O Hf O O O O O Hf O O O Hf Hf Hf O O Hf O O O Hf O O O O O O O O Hf O Hf Hf Hf Hf O O O O O O O O Hf Hf Hf Hf O O O O O O O Ti O Ti Ti O Sn Sn Ti O O O O Sn Ti O O O Ti Sn O O O O O O Sn Sn O O O O O", "tags": "100111110011010010000000101011011001100100010100000110010011110011111001221221222221111112221121211121212221121212221122112211212111221212221111111111111111111111111111111111111111", "positions_angstrom": [[5.245, 5.413, 9.701], [6.033, 1.217, 6.118], [3.886, 8.082, 8.434], [2.732, 5.065, 11.48], [1.244, 1.104, 11.642], [9.618, 7.429, 10.158], [9.704, 1.438, 9.903], [6.258, 4.29, 10.261], [4.447, 2.524, 7.844], [1.002, 2.716, 5.081], [2.094, 3.587, 11.593], [7.199, 1.872, 10.217], [8.086, 0.843, 7.803], [1.56, 7.601, 9.544], [3.244, 1.565, 8.374], [6.092, 9.52, 7.65], [1.41, 6.041, 11.475], [9.304, 9.105, 7.852], [6.905, 5.936, 5.846], [1.547, 9.244, 5.685], [5.449, 5.414, 8.097], [9.769, 4.477, 8.313], [0.288, 3.91, 7.213], [2.596, 6.413, 5.808], [4.916, 0.974, 14.806], [10.462, 9.365, 5.405], [8.172, 9.814, 9.931], [6.982, 0.121, 6.82], [6.712, 5.374, 13.478], [3.692, 5.145, 10.149], [2.14, 1.703, 5.696], [9.97, 8.941, 14.638], [3.255, 8.12, 13.357], [4.805, 9.402, 8.621], [7.857, 9.764, 5.752], [8.663, 3.592, 9.085], [1.795, 7.75, 13.87], [8.753, 5.523, 7.623], [1.642, 5.239, 5.21], [2.517, 2.057, 11.461], [5.622, 3.816, 5.945], [9.032, 7.354, 5.789], [8.516, 5.862, 6.059], [5.159, 8.153, 11.165], [4.952, 2.414, 6.294], [10.491, 0.455, 10.912], [9.152, 8.893, 6.217], [4.192, 6.049, 5.788], [2.104, 0.169, 5.144], [2.278, 7.878, 5.103], [9.487, 4.816, 5.198], [3.038, 1.841, 9.946], [0.307, 9.694, 9.965], [5.515, 5.344, 6.461], [2.284, 7.912, 8.185], [5.199, 9.434, 10.178], [2.138, 6.531, 7.363], [2.01, 1.713, 7.332], [8.228, 0.889, 9.432], [9.46, 8.909, 9.459], [0.53, 6.554, 10.195], [7.648, 3.46, 10.358], [3.814, 0.082, 8.212], [1.738, 9.137, 7.288], [0.22, 5.202, 9.395], [9.549, 10.422, 12.094], [5.665, 6.832, 10.39], [3.45, 1.643, 12.734], [3.45, 0.758, 14.101], [0.465, 4.179, 5.623], [3.65, 2.209, 5.346], [3.762, 9.697, 13.612], [7.499, 10.242, 24.717], [2.251, 3.231, 24.734], [7.867, 8.486, 20.638], [2.251, 10.235, 24.722], [4.694, 6.728, 24.783], [2.491, 8.235, 20.709], [6.123, 3.231, 23.243], [9.938, 3.235, 24.78], [7.498, 3.238, 24.71], [0.878, 10.236, 23.25], [9.94, 6.738, 24.774], [4.834, 4.943, 15.555], [10.46, 7.417, 16.816], [9.04, 10.21, 21.012], [3.594, 3.36, 21.024], [4.97, 2.992, 19.492], [7.606, 4.947, 20.598], [2.251, 6.738, 24.733], [4.694, 3.226, 24.778], [0.88, 3.237, 23.259], [2.341, 4.91, 20.515], [1.372, 1.713, 18.993], [10.264, 4.986, 22.965], [5.302, 10.335, 19.252], [2.287, 8.483, 22.77], [1.406, 10.262, 21.032], [6.47, 10.18, 21.061], [6.641, 8.286, 15.186], [7.535, 8.485, 22.765], [10.438, 6.928, 19.035], [10.262, 8.487, 22.959], [8.896, 6.572, 20.373], [2.29, 4.988, 22.777], [8.793, 8.486, 24.347], [3.543, 1.478, 24.356], [7.863, 1.465, 20.677], [3.627, 6.494, 20.586], [7.537, 4.993, 22.761], [2.415, 1.677, 20.746], [4.694, 10.228, 24.781], [9.318, 1.398, 19.197], [9.94, 10.236, 24.773], [8.79, 1.486, 24.344], [7.534, 1.486, 22.759], [3.302, 4.172, 18.799], [6.44, 6.811, 21.08], [10.262, 1.489, 22.96], [5.007, 1.479, 22.959], [6.557, 8.575, 19.05], [8.885, 3.322, 20.821], [5.012, 4.982, 22.968], [3.543, 8.478, 24.356], [6.359, 3.184, 21.108], [5.15, 6.933, 19.232], [8.79, 4.986, 24.348], [10.502, 10.263, 19.479], [6.124, 10.232, 23.248], [1.015, 3.276, 21.041], [6.553, 1.516, 19.155], [4.195, 1.018, 20.449], [2.287, 1.49, 22.771], [5.011, 8.48, 22.965], [9.028, 2.552, 14.052], [7.5, 6.737, 24.726], [10.417, 2.883, 17.13], [0.881, 6.736, 23.256], [6.129, 6.732, 23.253], [3.546, 4.979, 24.361], [10.204, 3.27, 19.228], [0.746, 10.304, 17.456], [4.071, 8.778, 19.644], [7.251, 10.563, 13.9], [1.283, 8.398, 19.173], [2.198, 0.718, 15.088], [2.786, 3.018, 16.272], [5.591, 3.382, 17.402], [6.869, 8.561, 16.95], [8.146, 4.27, 15.714], [8.974, 2.494, 15.956], [10.077, 9.239, 16.395], [6.791, 6.716, 17.488], [3.267, 4.856, 16.863], [5.535, 1.497, 16.61], [5.931, 9.395, 13.975], [5.982, 4.951, 19.296], [5.665, 9.978, 17.153], [8.451, 3.899, 11.683], [1.102, 6.698, 21.067], [6.993, 4.786, 17.259], [5.016, 5.683, 13.96], [4.203, 1.344, 18.078], [0.79, 5.064, 19.04], [6.133, 8.542, 12.399], [0.619, 6.741, 14.982], [9.192, 0.266, 13.908], [8.373, 9.489, 16.884], [9.928, 5.74, 14.054], [9.977, 0.844, 15.602], [4.435, 7.431, 14.237], [8.5, 4.471, 18.606], [3.643, 7.927, 11.775], [1.546, 1.603, 16.82], [8.465, 4.468, 13.577], [3.996, 6.518, 17.731], [1.77, 5.693, 15.777], [3.689, 5.25, 12.776], [7.491, 1.696, 16.444], [9.302, 8.664, 19.097]]}, "run_times": ["melt and quench of 2 cells with the learned potential PET-MAD, 64 runs (180 atoms): 2,502 to 6,397 s each on 4 vCPUs (AMD EPYC, Intel Xeon).", "r²SCAN relaxation, 127 runs (180 atoms): 124 to 801 s each on 16 vCPUs (AMD EPYC, Intel Xeon).", "HSE06 single point, 4 runs (180 atoms): 538 to 1,555 s each on 16 vCPUs (AMD EPYC, Intel Xeon)."]}